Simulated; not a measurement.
{"series": "hfac* → CHC(CF3)O* + CF3CO* (hfac is hexafluoroacetylacetonate, C5HO2F6), on the clean faces of conductors", "what_changes": "the face", "about": "These values are gathered from the members' own records, and the series may have further members that aren't given here. A pair of members is compared in the methods that have both. The methods disagree on it if two put it in opposite orders, each by more than any stated margin, and it's otherwise too close to tell if one is within that margin. Signs are counted likewise. A percentage is null where the mean size is within the margin. Agreement between methods doesn't show that they're right.", "quantities": [{"quantity": "the reaction's energy, in eV", "methods_and_checks": ["Plane-wave PAW DFT. rev-vdW-DF2 made the structures and vibrations, from starts that learned potentials proposed, and r²SCAN+rVV10, optB88-vdW and RPBE are single points on those structures. optB88-vdW is close kin to rev-vdW-DF2, so their agreement shows little, and RPBE has no dispersion, so it binds large fragments too weakly. A star marks what is adsorbed. Each fragment is alone in its cell on a clean face, where a film that grows is crowded and rough. Energies are electronic, with no zero-point energy unless they say so. Against 9 binding energies of H, O and small molecules on Ru, Rh and Ir, derived from measurements, the mean absolute error was 0.33 eV (29% of the mean size) in rev-vdW-DF2, 0.49 (43%) in r²SCAN+rVV10, 0.33 (29%) in optB88-vdW and 0.29 (25%) in RPBE. In rev-vdW-DF2, all of them were too strong. RPBE's error is mostly that of NH₃ and two alkanes, which it binds too weakly or not at all. In rev-vdW-DF2, 7 differences between them of over 0.2 eV (0.61 on average) were 25% off, and 100% had the right sign. So rev-vdW-DF2 missed our pass mark (0.2 eV and 25%, with differences under 50% off and 85% right in sign). Trends between faces are barely tested. No measured case had a halogen, a precursor or a large ligand, or was on Mo or a compound."], "members": [{"member": "Ir(100)", "rev-vdW-DF2": -0.63, "r²SCAN+rVV10": -0.76, "optB88-vdW": -0.58, "RPBE": -0.61}, {"member": "Ir(111)", "rev-vdW-DF2": -0.39, "r²SCAN+rVV10": -0.33, "optB88-vdW": -0.39, "RPBE": -1.02}, {"member": "Ir(211)", "rev-vdW-DF2": -0.48, "r²SCAN+rVV10": -0.49, "optB88-vdW": -0.47, "RPBE": -0.75}, {"member": "Rh(100)", "rev-vdW-DF2": -0.51, "r²SCAN+rVV10": -0.62, "optB88-vdW": -0.46, "RPBE": -0.5}, {"member": "Rh(111)", "rev-vdW-DF2": -0.02, "r²SCAN+rVV10": -0.02, "optB88-vdW": 0.06, "RPBE": -0.26}, {"member": "Rh(211)", "rev-vdW-DF2": 0.04, "r²SCAN+rVV10": 0.05, "optB88-vdW": 0.09, "RPBE": -0.32}, {"member": "Ru(0001)", "rev-vdW-DF2": 0.08, "r²SCAN+rVV10": 0.16, "optB88-vdW": 0.12, "RPBE": -0.23}], "agreement": {"margin": 0.05, "all methods but RPBE": {"on_each_member's_sign": {"agree": 5, "disagree": 0, "too_close_to_tell": 2}, "on_each_pair's_order": {"agree": 18, "disagree": 0, "too_close_to_tell": 3}}, "all methods": {"on_each_member's_sign": {"agree": 4, "disagree": 3}, "on_each_pair's_order": {"agree": 13, "disagree": 6, "too_close_to_tell": 2}}, "r²SCAN+rVV10 against rev-vdW-DF2": {"on_each_member's_sign": {"agree": 5, "disagree": 0, "too_close_to_tell": 2}, "on_each_pair's_order": {"agree": 19, "disagree": 0, "too_close_to_tell": 2}, "mean_difference": -0.0143, "mean_absolute_difference_as_percent_of_the_mean_size": 18.6, "mean_absolute_difference_in_changes_between_members_as_percent_of_their_mean_size": 26.8}, "optB88-vdW against rev-vdW-DF2": {"on_each_member's_sign": {"agree": 5, "disagree": 0, "too_close_to_tell": 2}, "on_each_pair's_order": {"agree": 18, "disagree": 0, "too_close_to_tell": 3}, "mean_difference": 0.04, "mean_absolute_difference_as_percent_of_the_mean_size": 13.0, "mean_absolute_difference_in_changes_between_members_as_percent_of_their_mean_size": 8.9}, "RPBE against rev-vdW-DF2": {"on_each_member's_sign": {"agree": 4, "disagree": 1, "too_close_to_tell": 2}, "on_each_pair's_order": {"agree": 13, "disagree": 5, "too_close_to_tell": 3}, "mean_difference": -0.254, "mean_absolute_difference_as_percent_of_the_mean_size": 85.6, "mean_absolute_difference_in_changes_between_members_as_percent_of_their_mean_size": 74.8}}}, {"quantity": "the barrier, as the rise from the reactants to the highest of them, the top and the products, in eV", "methods_and_checks": ["Plane-wave PAW DFT. rev-vdW-DF2 made the structures and vibrations, from starts that learned potentials proposed, and r²SCAN+rVV10, optB88-vdW and RPBE are single points on those structures. optB88-vdW is close kin to rev-vdW-DF2, so their agreement shows little, and RPBE has no dispersion, so it binds large fragments too weakly. A star marks what is adsorbed. Each fragment is alone in its cell on a clean face, where a film that grows is crowded and rough. Energies are electronic, with no zero-point energy unless they say so. Against 15 barriers of small molecules on Ru, Rh, Ir and NiAl, derived from measurements (three are those of functionals that match molecular beams, one of them RPBE), the mean absolute error was 0.41 eV (46% of the mean size) in rev-vdW-DF2, 0.50 (55%) in r²SCAN+rVV10, 0.35 (39%) in optB88-vdW and 0.16 (18%) in RPBE. On average rev-vdW-DF2 put the 7 from the gas 0.56 eV (77%) too low, the 5 splittings on the surface 0.29 eV (31%) too low and the 3 recombinations 0.28 eV (22%) too high. In rev-vdW-DF2, 29 differences between them of over 0.2 eV (0.87 on average) were 58% off, and 86% had the right sign. So rev-vdW-DF2 missed our pass mark (0.2 eV and 25%, with differences under 50% off and 85% right in sign). RPBE met it. Trends between faces are barely tested. No measured case had a halogen, a precursor or a large ligand, or was on Mo or a silicide."], "members": [{"member": "Ir(100)", "rev-vdW-DF2": 0.58, "r²SCAN+rVV10": 0.59, "optB88-vdW": 0.59, "RPBE": 0.5}, {"member": "Ir(111)", "rev-vdW-DF2": 0.44, "r²SCAN+rVV10": 0.55, "optB88-vdW": 0.38, "RPBE": 0.1}, {"member": "Ir(211)", "rev-vdW-DF2": 0.61, "r²SCAN+rVV10": 0.65, "optB88-vdW": 0.59, "RPBE": 0.59}, {"member": "Rh(100)", "rev-vdW-DF2": 0.6, "r²SCAN+rVV10": 0.58, "optB88-vdW": 0.64, "RPBE": 0.63}, {"member": "Rh(111)", "rev-vdW-DF2": 0.72, "r²SCAN+rVV10": 0.78, "optB88-vdW": 0.77, "RPBE": 0.6}, {"member": "Rh(211)", "rev-vdW-DF2": 0.82, "r²SCAN+rVV10": 0.94, "optB88-vdW": 0.82, "RPBE": 0.41}, {"member": "Ru(0001)", "rev-vdW-DF2": 0.72, "r²SCAN+rVV10": 0.82, "optB88-vdW": 0.74, "RPBE": 0.51}], "agreement": {"margin": 0.05, "all methods but RPBE": {"on_each_member's_sign": {"agree": 7, "disagree": 0}, "on_each_pair's_order": {"agree": 14, "disagree": 0, "too_close_to_tell": 7}}, "all methods": {"on_each_member's_sign": {"agree": 7, "disagree": 0}, "on_each_pair's_order": {"agree": 5, "disagree": 7, "too_close_to_tell": 9}}, "r²SCAN+rVV10 against rev-vdW-DF2": {"on_each_member's_sign": {"agree": 7, "disagree": 0}, "on_each_pair's_order": {"agree": 15, "disagree": 0, "too_close_to_tell": 6}, "mean_difference": 0.06, "mean_absolute_difference_as_percent_of_the_mean_size": 10.2, "mean_absolute_difference_in_changes_between_members_as_percent_of_their_mean_size": 44.2}, "optB88-vdW against rev-vdW-DF2": {"on_each_member's_sign": {"agree": 7, "disagree": 0}, "on_each_pair's_order": {"agree": 16, "disagree": 0, "too_close_to_tell": 5}, "mean_difference": 0.00571, "mean_absolute_difference_as_percent_of_the_mean_size": 4.5, "mean_absolute_difference_in_changes_between_members_as_percent_of_their_mean_size": 30.5}, "RPBE against rev-vdW-DF2": {"on_each_member's_sign": {"agree": 7, "disagree": 0}, "on_each_pair's_order": {"agree": 7, "disagree": 7, "too_close_to_tell": 7}, "mean_difference": -0.164, "mean_absolute_difference_as_percent_of_the_mean_size": 26.9, "mean_absolute_difference_in_changes_between_members_as_percent_of_their_mean_size": 135.7}}}]}